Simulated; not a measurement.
{"formula": "Cs3YAc2O6", "space_group": "C2/m", "property": "Bader charges", "method": {"name": "r²SCAN, with Bader's analysis of the density", "program": "our DFT code", "known_error": "In our tests on over 100 crystals, our DFT code's and VASP's mean charges of an element differed by 0.01 e in the median, and by about 0.3 e at most, in perchlorates, where our DFT code's match a calculation with all the electrons."}, "notes": ["A Bader charge is not an oxidation state: in a salt it's usually smaller, and in an alloy it also counts how the atoms share the space.", "Our own script averages the atoms' charges, and gives any maximum of the density on a bond between two like atoms of a non-metal or metalloid to those atoms.", "The values leave out spin–orbit coupling.", "The remaining notes are on the crystal's structure and ground state.", "The gap in r²SCAN is typically 20 to 30% too narrow, by our tests.", "With spin–orbit coupling a gap in r²SCAN is usually too narrow, so it needn't be nearer the real one than the gap without."], "structure": {"cell": {"a": 6.534, "b": 11.312, "c": 7.246, "beta": 107.39}, "sites": [["Cs", "2a", 0, 0, 0], ["Cs", "4g", 0, 0.3362, 0], ["Y", "2d", 0, 0.5, 0.5], ["Ac", "4h", 0, 0.1669, 0.5], ["O", "4i", 0.2467, 0, 0.6725], ["O", "8j", 0.2121, 0.3448, 0.6707]], "relaxed_in": "r²SCAN", "starting_structure": "a calculated one from the Alexandria database"}, "values": {"mean_charges_e": {"Cs": 0.79, "Y": 2.18, "Ac": 2.18, "O": -1.48}, "mean_basin_volumes_Å3": {"Cs": 31.7, "Y": 13.3, "Ac": 22.6, "O": 17.0}}, "ground_state": {"method": "r²SCAN", "program": "our DFT code", "energy_above_hull_meV_per_atom": 15, "magnetic_order": "none"}, "run_times": {"this_property": ["Our DFT code, r²SCAN single point with Bader charges (12 atoms, 180 k-points): 27 s on 4 vCPUs (Intel Xeon)."]}}